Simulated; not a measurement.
{"formula": "SrFeF5", "space_group": "C2/c", "property": "band gap", "method": {"name": "HSE06, without phonons or spin–orbit coupling", "program": "dft", "known_error": "In our tests on 44 magnetic insulators of 3d metals, HSE06 missed the measured gap, mostly an edge of absorption, by 0.7 eV on average, and was usually too wide."}, "notes": ["Excitations within a partly filled d shell can absorb light far below this gap.", "Coordinates of k are in the reciprocal axes of the conventional cell.", "The remaining notes are on the crystal's structure and ground state.", "r²SCAN+U can choose the wrong magnetic order, or give one to a crystal that really has none."], "structure": {"cell": {"a": 9.372, "b": 6.726, "c": 7.866, "beta": 114.91}, "sites": [["Sr", "4e", 0, 0.4533, 0.25], ["Fe", "4a", 0, 0, 0], ["F", "4e", 0, 0.064, 0.25], ["F", "8f", 0.0113, 0.2866, 0.9729], ["F", "8f", 0.2209, 0.0184, 0.613]], "relaxed_in": "r²SCAN+U (U = 2.5 eV on Fe)", "starting_structure": "a calculated one from the Alexandria database"}, "values": {"band_gap_eV": 4.97, "gap_type": "direct", "valence_top_at": "zone-boundary point k = (0.5, 0.5, −0.5)", "conduction_bottom_at": "zone-boundary point k = (0.5, 0.5, −0.5)", "least_direct_gap_eV": 4.97, "sizes_of_the_largest_moments_within_atomic_spheres_μB": {"Fe": 4.08, "F": 0.11}}, "ground_state": {"method": "r²SCAN+U", "program": "dft", "energy_above_hull_meV_per_atom": 32, "band_gap_eV": 3.64, "magnetic_order": "antiferromagnetic"}, "notes_on_the_results": {"notes": ["The remaining notes are on the crystal's structure and ground state.", "The crystal lies 32 meV per atom above another structure of this formula, a measured one (COD 1525539) in space group P2_1/c."]}, "run_times": {"this_property": ["HSE06 single point with band energies (14 atoms, 30 k-points, bands at 8 k-points, spin-polarised): 36 s on 16 vCPUs (AMD EPYC)."]}}